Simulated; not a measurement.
{"formula": "Ba2AgAuSb2", "space_group": "P-6m2", "property": "Bader charges", "method": {"name": "r²SCAN+rVV10, with Bader's analysis of the density", "program": "our DFT code", "known_error": "In our tests on over 100 crystals, our DFT code's and VASP's mean charges of an element differed by 0.01 e in the median, and by about 0.3 e at most, in perchlorates, where our DFT code's match a calculation with all the electrons."}, "notes": ["Sites are numbered by element in the order of the structure's list, and are given only where an element's atoms differ by 0.05 e or more.", "A Bader charge is not an oxidation state: in a salt it's usually smaller, and in an alloy it also counts how the atoms share the space.", "Our own script averages the atoms' charges, and gives any maximum of the density on a bond between two like atoms of a non-metal or metalloid to those atoms.", "Electrons between the atoms, as in an electride, count as an atom's unless the density has a maximum there.", "The values leave out spin–orbit coupling."], "values": {"mean_charges_e": {"Ba": 1.34, "Ag": -0.34, "Au": -0.8, "Sb": -0.77}, "charges_of_unlike_sites_e": {"Sb1": -0.57, "Sb2": -0.97}, "mean_basin_volumes_Å3": {"Ba": 27.8, "Ag": 26.3, "Au": 30.3, "Sb": 36.6}}, "structure": {"cell": {"a": 4.806, "c": 9.262}, "sites": [["Ba", "2g", 0, 0, 0.2513], ["Ag", "1c", "1/3", "2/3", 0], ["Au", "1f", "2/3", "1/3", 0.5], ["Sb", "1d", "1/3", "2/3", 0.5], ["Sb", "1e", "2/3", "1/3", 0]], "relaxed_in": "r²SCAN+rVV10", "starting_structure": "a calculated one from the Open Quantum Materials Database"}, "ground_state": {"method": "r²SCAN+rVV10", "program": "our DFT code", "energy_above_hull_meV_per_atom": 1, "magnetic_order": "none"}, "run_times": {"this_property": ["Our DFT code, r²SCAN+rVV10 single point with Bader charges (6 atoms, 600 k-points): 27 s on 4 vCPUs (AMD EPYC)."]}}